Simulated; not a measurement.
{"formula": "BiAs2S4", "space_group": "P1", "property": "point defect", "of": {"defect": "S vacancy", "site": ["S", "1a", 0.8205, 0.8031, 0.2839]}, "method": {"name": "r²SCAN+rVV10 supercell at one k-point, searched from several starting structures in PBEsol, corrected for its size, and set against HSE06's band edges", "program": "VASP 6.6.1, with our DFT code for the band edges and the permittivity, and pydefect 0.10.1 for the correction", "known_error": "Seven anion vacancies' levels were 0.6 eV from measured ones on average; formation energies were 0.5 eV off for Schottky and Frenkel pairs, nearly all in halides, and a like calculation of neutral oxygen vacancies was 0.8 eV off."}, "notes": ["Only the nearest neighbours are listed, so longer bonds may be left out.", "The remaining notes are on the crystal's structure and ground state.", "Without spin–orbit coupling, the gap in r²SCAN+rVV10 of a compound of Pb, Bi or Po can be far wider than the real one, as it is in PbTe and Bi₂Te₃.", "With spin–orbit coupling a gap in r²SCAN+rVV10 is usually too narrow, so it needn't be nearer the real one than the gap without."], "caution": "Some of these results are doubtful; see the notes after them.", "structure": {"cell": {"a": 7.033, "b": 7.358, "c": 7.817, "alpha": 98.87, "beta": 109.88, "gamma": 108.39}, "sites": [["Bi", "1a", 0, 0, 0], ["Bi", "1a", 0.2053, 0.4585, 0.7309], ["As", "1a", 0.1472, 0.7736, 0.4078], ["As", "1a", 0.626, 0.3143, 0.3332], ["As", "1a", 0.6443, 0.2437, 0.8476], ["As", "1a", 0.6498, 0.6596, 0.4596], ["S", "1a", 0.2532, 0.7986, 0.1764], ["S", "1a", 0.3595, 0.2219, 0.5792], ["S", "1a", 0.3915, 0.2979, 0.0425], ["S", "1a", 0.5547, 0.9369, 0.8821], ["S", "1a", 0.8205, 0.8031, 0.2839], ["S", "1a", 0.863, 0.1572, 0.693], ["S", "1a", 0.9212, 0.6924, 0.7318], ["S", "1a", 0.9773, 0.4051, 0.3378]], "relaxed_in": "r²SCAN+rVV10", "starting_structure": "a calculated one from the Alexandria database"}, "values": {"stable_charges": null, "transition_levels": null, "formation_energy_with_fermi_level_at_valence_band_top_eV": null, "formation_energy_with_fermi_level_in_mid_gap_eV": null}, "ground_state": {"method": "r²SCAN+rVV10", "program": "our DFT code", "energy_above_hull_meV_per_atom": 90, "magnetic_order": "none"}, "notes_on_the_results": {"notes": ["Charges from +2 to −2 were calculated, in a supercell of 56 atoms whose images lie 11.5 Å apart. There, at one mean-value k-point, away from Γ, VASP relaxed 17 defect structures with PBEsol, and then, with r²SCAN+rVV10, the best at each charge that the defect held. A relaxation stops, often at its first step in the second functional, once it is predicted to gain under 4 meV more in the first or 8 meV in the second, and that gain is counted. One that runs out of steps may have up to 50 meV left. The size correction (after Kumagai and Oba) uses a static permittivity of 15 to 41 by axis. Of three sites it is on the one that is lowest at a charge of 0, by 0.20 and 0.47 eV in PBEsol. Its other charges were started only there, and on another site its levels may differ. Of the eight sites that S has, only three were calculated.", "The band edges are HSE06's, by our DFT code, 1.8 eV apart. Aligned by the mean electrostatic potential, HSE06's valence-band top lies 0.23 eV below r²SCAN+rVV10's, and its conduction-band bottom 0.19 eV above r²SCAN+rVV10's, whose gap is 1.43 eV with the supercell's settings. These values leave out spin–orbit coupling, which narrows the ground state's gap by 0.43 eV. Unless it is said below, a deep level stays put while those edges move, so its depth changes by that edge's shift.", "The defect's levels aren't settled, since at a charge of +2 and −1 the whole cell rearranged. Started from the same rearrangement, the perfect supercell falls by 0.12 eV in PBEsol, so at the search's rough settings the crystal itself isn't stable.", "The study goes on without counting those runs of the defect, so none of the numbers below is settled. That leaves no calculated state at a charge of −1, though one there may be stable. It may lie far lower, so any formation energy below may be far too high, and any charge beyond those that were calculated is a guess. As the Fermi level rises through the gap, the defect's charge goes from +2 to 0, then −2. (+2/0) lies 0.45 eV above the valence-band top and 1.39 eV below the conduction-band bottom. It takes more than one electron at once, but there the charge +1 lies 0.05 eV higher, so near that a negative U isn't shown. (0/−2) isn't settled: at a charge of −1, a state that holds its hole may be missing. Whatever that state's energy, the charges 0 and −2 cross 1.10 eV above the valence-band top and 0.75 eV below the conduction-band bottom. The charge of 0 may not be stable at all, since the state at a charge of −1 may lie lower.", "At a charge of 0, one S atom nearby moves 1.3 Å, to lie between two empty sites, and then has 1 As at 2.20 Å, and 4 atoms have between them formed 1 As–As bond of 2.50 Å and 1 Bi–S bond of 2.93 Å. At a charge of +2, one S atom nearby moves 1.3 Å towards the site, and then has 2 As at 2.31 Å, and 5 atoms have between them formed 1 As–S bond of 2.31 Å, 1 As–As bond of 2.65 Å and 1 Bi–S bond of 2.91 Å. At a charge of −2, one As atom nearby moves 1.4 Å towards the site, and then has 1 S at 2.29 Å and 2 As at 2.50 to 2.54 Å, while 2 other As atoms move 0.9 to 1.0 Å, and 4 atoms have between them formed 2 As–As bonds of 2.47 to 2.54 Å.", "Formation energy, not settled: 0.92 eV with the Fermi level in mid-gap (0.01 eV at the valence-band top and −0.57 eV at the conduction-band bottom), under the conditions of growth that favour the defect most, with a chemical potential, counted from the element at 0 K, of −0.21 eV for S, in equilibrium with solid As₄S₄ from the Materials Project and solid As₂S₃ from the Materials Project. Where the energy is below zero, the defect would form until it had moved the Fermi level. These energies put the crystal 90 meV per atom above its competing phases of other formulas, so it is taken as level with them, which narrows the chemical potentials' range or fixes them.", "At a charge of +2 the defect can capture an electron from the conduction-band bottom, which frees 1.35 eV. Its luminescence isn't settled, since its levels aren't, so these numbers are only for information. The atoms then move, by 21.2 amu^½ Å in mass-weighted distance, and give 0.77 eV to phonons, so the emission peaks at 0.58 eV. Of that relaxation, 0.13 eV is the correction for the cell's size, mostly for the ions' polarisation beyond it. The motion and its forces are only those within the cell. By the forces that set off that motion, the phonons' mean energy is 19 meV, and so the Huang–Rhys factor is 41. That makes the band 0.28 eV wide at half its height in the cold, and 0.48 eV at 300 K. The two states' parabolas cross 0.11 eV up, which is the classical barrier to capture without light. Any error in HSE06's gap passes into these energies. This capture is at the level (+2/+1), 0.50 eV above the valence-band top and 1.35 eV below the conduction-band bottom. That isn't among the levels above, since the state at a charge of +1 misses being stable by 0.05 eV where it comes nearest. In that state, with one unpaired electron and 46% of the atoms' spin on one S and two As, one S atom nearby moves 1.5 Å, to lie between two empty sites, and then has 1 As at 2.16 Å, and 6 atoms have between them formed 1 As–S bond of 2.37 Å, 1 As–As bond of 2.57 Å and 1 Bi–S bond of 2.65 Å.", "At a charge of +2, 0 and −1 at least one starting structure didn't settle, or rearranged the whole cell, and is left out.", "These further numbers aren't settled. States at a charge of +2 and −1 aren't counted, since the whole cell rearranged. If they are counted, then by r²SCAN+rVV10's own states, at +2, +1, 0, −1 and −2, the metastable (−1/−2) lies 0.66 eV above the valence-band top, (+2/0) lies 0.78 eV above the valence-band top and the uncounted state at a charge of −1 misses being stable by 0.44 eV. A carrier in a wide orbital is counted from its band edge there, and moves with it from r²SCAN to HSE06. The energy of so spread an electron depends on the cell. At its one k-point, the perfect crystal's lowest empty level lies 0.01 eV above the conduction-band bottom. A rearranged cell's energy may include the 0.12 eV that the perfect supercell gains too."]}, "run_times": {"this_property": ["Our DFT code, r²SCAN single point (14 atoms, 36 k-points): 15 s on 4 vCPUs (AMD EPYC).", "Our DFT code, r²SCAN single point (14 atoms, 120 k-points): 14 s on 16 vCPUs (AMD EPYC).", "Our DFT code, r²SCAN single point with band energies, 3 runs (14 atoms, 36 k-points): from 13 s (bands at 45 k-points) to 21 s (bands at 141 k-points) on 16 vCPUs (AMD EPYC), summing to 49 s.", "Our DFT code, r²SCAN single point with band energies (14 atoms, 36 k-points, bands at 15 k-points): 21 s on 4 vCPUs (AMD EPYC).", "Our DFT code, HSE06 single point with band energies (14 atoms, 48 k-points, bands at 8 k-points): 4.3 min on 32 vCPUs (AMD EPYC).", "Our DFT code, r²SCAN single point with band energies (14 atoms, 4×4×4 k-mesh, bands at 4 k-points): 23 s on 4 vCPUs (Intel Xeon 6975P-C).", "Our DFT code, r²SCAN DFPT Γ-point phonons, permittivity and Born charges with their ground state (14 atoms, 48 k-points, further k-points of its own for the field's response): 2.1 min on 16 vCPUs (AMD EPYC).", "pydefect, finite-size charge corrections, 19 runs: 2 to 3 s each on 4 vCPUs, summing to 40 s.", "Its runs, timed or not, include those on the perfect crystal, and any on an element, but not those behind its hull of competing phases."]}}